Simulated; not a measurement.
{"formula": "Gd2GeO5", "space_group": "Pnma", "property": "orbital make-up of the electronic states", "method": {"name": "r²SCAN, with Löwdin's projections of the states", "program": "our DFT code", "known_error": "In our tests on 61 crystals, our DFT code and VASP agreed within 0.05 eV on a centre and 1 point on a share nine times in ten, but another choice of orbitals often changes a share by 10 to 60% of itself, and typically moves a centre by 0.1 eV, or by 0.3 for an early metal's d and 0.7 for a metal's p."}, "notes": ["Our DFT code projects the states on free atoms' orbitals, made orthogonal by Löwdin's method, and our own script averages over energy, so counts and shares are approximate.", "A shell's centre is the mean energy of the middle 80% of its filled states, over all its element's atoms, and its marks are the means around their 10% and 90% points. Its count includes its share of the bonds, so a formally empty shell has one too.", "What a shell has below the lowest energy that is counted, as in the 2s bands of N, O and F, is left out, so its count can be short.", "r²SCAN puts Gd's filled 4f states about 3 eV too high, and its empty ones too low.", "Energies are from the valence-band top, and states are counted down to −12 eV, or −17 for Ge 4s. A shell may have gaps between its marks, so its centre is a mean and needn't be a level. Weight in a distant band can pull a mark far out, and the centre too.", "The shares of the highest filled and the lowest empty state are means over any states that are degenerate with them. Those within 0.3 eV can differ, since a flatter band nearby can outweigh that state.", "The d shell of Gd is wide enough to take in part of the neighbours' states, so its weight in the filled states can be too high.", "These states are calculated without spin–orbit coupling, which would split Gd 4f.", "The remaining notes are on the crystal's structure and ground state.", "The gap in r²SCAN is typically 20 to 30% too narrow, by our tests.", "r²SCAN can choose the wrong magnetic order, or give one to a crystal that really has none."], "caution": "Some of these results are doubtful; see the notes after them.", "values": {"filled_shells": {"Gd 5d": {"electrons_per_atom": 1.1, "centre_eV": -2.53, "lower_mark_eV": -4.5, "upper_mark_eV": -1.0}, "Gd 4f": {"electrons_per_atom": 7.1, "centre_eV": -2.21, "lower_mark_eV": -2.6, "upper_mark_eV": -1.5}, "Ge 4s": {"electrons_per_atom": 0.6, "centre_eV": -7.15, "lower_mark_eV": -8.4, "upper_mark_eV": -4.9}, "Ge 4p": {"electrons_per_atom": 1.0, "centre_eV": -4.17, "lower_mark_eV": -5.6, "upper_mark_eV": -2.4}, "O 2p": {"electrons_per_atom": 4.9, "centre_eV": -2.13, "lower_mark_eV": -4.7, "upper_mark_eV": -0.6}}, "shares_within_0.3_eV_of_the_valence_band_top_percent": {"O 2p": 88, "Gd 4f": 6, "Gd 5d": 4, "the rest": 1}, "shares_within_0.3_eV_of_the_conduction_band_bottom_percent": {"Ge 4s": 20, "O 2p": 14, "Gd 4f": 12, "Gd 5d": 6, "Ge 4p": 2, "the rest": 46}, "shares_of_the_highest_filled_state_percent": {"O 2p": 86, "Gd 4f": 8, "Gd 5d": 6, "the rest": 1}, "shares_of_the_lowest_empty_state_percent": {"Ge 4s": 21, "O 2p": 12, "Gd 4f": 5, "Gd 5d": 5, "Ge 4p": 1, "the rest": 56}, "other_spins_edge_below_the_valence_band_top_eV": 0.06, "other_spins_edge_above_the_conduction_band_bottom_eV": 0.02, "top_and_bottom_have_opposite_spins": false}, "structure": {"cell": {"a": 10.435, "b": 3.758, "c": 11.086}, "sites": [["Gd", "4c", 0.1028, 0.25, 0.2181], ["Gd", "4c", 0.1368, 0.25, 0.5555], ["Ge", "4c", 0.1816, 0.25, 0.8754], ["O", "4c", 0.0186, 0.25, 0.841], ["O", "4c", 0.2232, 0.25, 0.033], ["O", "4c", 0.2652, 0.25, 0.7313], ["O", "4c", 0.268, 0.25, 0.3779], ["O", "4c", 0.4905, 0.25, 0.104]], "relaxed_in": "r²SCAN", "starting_structure": "a guess, made by putting other elements into another crystal's structure, and relaxing or resizing it with learned potentials"}, "ground_state": {"method": "r²SCAN", "program": "our DFT code", "energy_above_hull_meV_per_atom": 7, "magnetic_order": "ferrimagnetic", "kind_of_order_is_decided_in_this_method": false}, "notes_on_the_results": {"notes": ["The rest of the states lies in shells that aren't named, such as most elements' outer s, or in no orbital, as between the atoms. At the conduction-band bottom it is so large that the named shells are a poor description. Most metals' empty p shells aren't projected on, so their neighbours' counts and shares take in part of that weight.", "The remaining notes are on the crystal's structure and ground state.", "The crystal lies 7 meV per atom above another structure of this formula, one from the Materials Project in space group P2_1/c.", "The magnetic order is undecided, since the lowest states are too close to rank with confidence.", "The gap depends on the order: in r²SCAN and on the same k-points, another state, with opposed spins and no net moment, has a gap that is 0.06 eV wider."]}, "run_times": {"this_property": ["Our DFT code, r²SCAN single point with density of states (32 atoms, 63 k-points, 450-point k-mesh for the density of states, spin-polarised): 9.8 min on 16 vCPUs (AMD EPYC)."]}}